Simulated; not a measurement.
{"formula": "GaRhF6", "space_group": "C2/m", "property": "electric field gradients and quadrupole couplings", "method": {"name": "r²SCAN+rVV10", "program": "dft", "known_error": "In our tests on 74 crystals, 83 quadrupole couplings of various elements lay typically 10% from the measured ones, and within 25% four times in five, though small ones can be far off."}, "notes": ["The gradients are for atoms at rest. Vzz is the tensor's principal value of largest size. A coupling is the size of eQVzz/h, for the isotope's tabulated quadrupole moment Q (Stone, IAEA, INDC(NDS)-0833, 2021). A site's number counts its element's sites in the structure's order.", "The remaining notes are on the crystal's structure and ground state.", "In our tests on compounds of Rh, Ir, Pd, Pt or Au with oxygen or a halogen, the gap in r²SCAN+rVV10 was typically 30 to 50% narrower than HSE06's, which may itself be too wide."], "caution": "Some of these results are doubtful; see the notes after them.", "values": {"sites": {"Ga": {"Vzz_1e21_V_per_m2": -3.39, "asymmetry": 0.47, "Vzz_axis": "at 90° to its shortest bond (to F)", "isotope": "69Ga", "quadrupole_coupling_size_MHz": 14.0, "highest_NQR_line_MHz": 7.26}, "Rh": {"Vzz_1e21_V_per_m2": 5.02, "asymmetry": 0.38}, "F1": {"Vzz_1e21_V_per_m2": 21.4, "asymmetry": 0.02}, "F2": {"Vzz_1e21_V_per_m2": -13.1, "asymmetry": 0.94}}}, "structure": {"cell": {"a": 4.878, "b": 8.203, "c": 4.873, "beta": 104.24}, "sites": [["Ga", "2a", 0, 0, 0], ["Rh", "2d", 0, 0.5, 0.5], ["F", "4i", 0.2472, 0, 0.7594], ["F", "8j", 0.2392, 0.1514, 0.2431]], "relaxed_in": "r²SCAN+rVV10", "starting_structure": "a calculated one from the Alexandria database"}, "ground_state": {"method": "r²SCAN+rVV10", "program": "dft", "energy_above_hull_meV_per_atom": 87, "magnetic_order": "none"}, "notes_on_the_results": {"notes": ["By Löwdin's projections, Ga's p orbital along the axis of Vzz holds 0.39 electrons, and the two across it 0.35 each on average. These counts move charge from anions to cations, so they compare only between sites with like neighbours, and to about 0.03 electron. In our tests an imbalance of under 0.2 electron followed the gradient poorly.", "Where the asymmetry is near 1, Vzz's sign and axis say little."]}, "run_times": {"this_property": ["r²SCAN+rVV10 single point with electric field gradients (8 atoms, 432 k-points): 19 s on 4 vCPUs (Intel Xeon).", "r²SCAN+rVV10 single point (8 atoms, 432 k-points): 30 s on 4 vCPUs (Intel Xeon).", "Together these used 3.3 vCPU-minutes."]}}